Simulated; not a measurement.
{"formula": "TlAg2ICl2", "space_group": "P2_1/m", "property": "band gap", "method": {"name": "HSE06, without phonons or spin–orbit coupling, but for the values that name the coupling", "program": "dft", "known_error": "In our tests on 80 compounds of Cu or Ag, HSE06 missed the measured gap by 0.35 eV on average, and was usually too narrow."}, "notes": ["The change that spin–orbit coupling makes to the gap is from HSE06 made self-consistent with it.", "In our tests on five halides of Tl or Pb, HSE06's gap with the coupling was 0.4 to 1.0 eV narrower than the measured one.", "Coordinates of k are in the reciprocal axes of the conventional cell."], "structure": {"cell": {"a": 7.341, "b": 5.67, "c": 8.43, "beta": 107.63}, "sites": [["Tl", "2e", 0.1686, 0.25, 0.3584], ["Ag", "4f", 0.401, 0.5006, 0.8253], ["I", "2e", 0.7554, 0.25, 0.9379], ["Cl", "2e", 0.093, 0.25, 0.688], ["Cl", "2e", 0.6135, 0.25, 0.4358]], "relaxed_in": "r²SCAN+rVV10", "starting_structure": "a calculated one from the Open Quantum Materials Database"}, "values": {"band_gap_eV": 3.28, "gap_type": "direct", "valence_top_at": "zone-boundary point k = (0, 0, 0.5)", "conduction_bottom_at": "zone-boundary point k = (0, 0, 0.5)", "least_direct_gap_eV": 3.28, "band_gap_with_spin_orbit_eV": 3.14, "least_direct_gap_with_spin_orbit_eV": 3.14}, "ground_state": {"method": "r²SCAN+rVV10", "program": "dft", "energy_above_hull_meV_per_atom": 26, "band_gap_eV": 2.6, "band_gap_with_spin_orbit_eV": 2.49, "magnetic_order": "none"}, "run_times": {"this_property": ["HSE06 single point with band energies, 2 runs (12 atoms): 14 s (12 k-points, bands at 1 k-point) and 36 s (36 k-points, bands at 7 k-points) on 16 vCPUs (Intel Xeon).", "HSE06+SOC single point with band energies (12 atoms, 12 k-points, bands at 1 k-point): 68 s on 32 vCPUs (Intel Xeon).", "Together these used 50 vCPU-minutes."]}}